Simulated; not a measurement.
{"film": "Rh", "face": "Rh(111)", "precursor": "RhCl3", "co_reactants": ["NH3"], "about": "A calculated cycle of thermal atomic layer deposition (ALD), in growth on one face of the film itself, so it says nothing of nucleation on another material. Its values are calculated, and use a measurement only where they say so. The precursor and the process may never have been tried, and volatility wasn't calculated. * marks an adsorbed species, (g) a gas and (s) a solid. Formulas show which atoms are joined, and no multiple bonds.", "caveat": "In rev-vdW-DF2's tests of this slab with Cl, CO and an adatom, a finer k-mesh than the energies' moved an energy of adsorption by up to 0.01 eV (0.6%), a wider cell (where the site was the same) by 0.04 eV (2.1%), and more held layers by 0.06 eV (3.0%), where the percentages are of those energies' mean size. The clean slab has no moment in rev-vdW-DF2, but r²SCAN+rVV10 has a magnetic state that is 3 meV an atom lower, which isn't used.", "series": ["Thermal ALD on Rh(111) with NH3, in which the metal's precursor changes", "Thermal ALD on Rh(111) from RhCl3, in which the co-reactant changes", "Thermal ALD from RhCl3 and NH3, in which the film or its face changes"], "conditions": "RhCl3 at 10 Pa for 2 s, then NH3 at 100 Pa for 10 s, each followed by 5 s in vacuum. Single RhCl3 units are in equilibrium with larger molecules, which are taken to land as such units with no barrier.", "method": {"slab": "The slab was cut from the crystal at rev-vdW-DF2's lattice (a = 3.811 Å), and is 6.6 Å thick, with its lowest 50% of atoms held.", "dft": "Plane-wave PAW DFT in our DFT code. Each adsorbed fragment and each step was calculated alone on a slab about 11 to 14 Å wide. Learned potentials proposed poses and paths, and rev-vdW-DF2 gave the structures and the adsorbates' harmonic vibrations. r²SCAN+rVV10, optB88-vdW and RPBE are single points on those. optB88-vdW is close kin to rev-vdW-DF2, so their agreement shows little. RPBE has no dispersion, and can leave a molecule unbound on those structures, which acts as a false barrier to its landing, so its kinetics means little for bulky precursors.", "network": "The steps were listed by rule: the loss of each ligand, the scissions of small fragments, chosen transfers of H and of ligands, and the ways to volatile products. A step outside that list may be faster. A metal complex or silane that any of our cycles doses is taken only in the pose in which it lands, even where a step makes it on the face. Some have a form that is lower by 0.2 to about 2 eV, so such a step can be far too slow.", "rates": "Harmonic transition-state theory, on the adsorbates' own modes less a saddle's lowest, with those under 50 cm⁻¹ raised to that, and ideal gases with their full entropy. There's no tunnelling, and equivalent paths count once. Diffusion and a molecule's landing in its adsorbed state are assumed to have no barrier. An atom joins or leaves a solid, with no barrier, as a bare adatom. On a flat face a lone one usually lies well above the solid, so the last ligand may leave more easily at a real step or island. A metal atom can also do so with one of the face's O, as at a kink, and in a further run with one halogen. Either can give etching, which may or may not be real. Where DFT's layers of a compound film's own elements, or of Al or Zn, gather into islands, atoms also pass straight between those and the solids, which can speed etching as well as growth, though a step's values are a lone adatom's. Other atoms first have to leave theirs.", "simulation": "Our own mean-field rate equations, with 15 sites a nm² and nothing fitted to measurements, ran from the clean face for up to 100 cycles. Residues can go on building up for thousands, so even a growth that isn't marked as still changing may later fall, or stop. By-products never return, one with a metal, Si or B but no C or H leaves no faster than its vapour pressure in that functional allows (where it isn't also a reactant, and the calculated solids and 100 Pa of O2 can make it up; RPBE's is often many powers of ten above the others', and can give false etching), and the face keeps its structure. In a cycle, residues stay on top and block the face, and a solid that their chemical potentials favour is only noted. The precursor was also run by itself, on the steps that all its cycles on this face share, and once more with its metal's carbides, nitrides, oxides and phosphides free to grow and one atomic layer of the film within reach. Any carbon of its own can also become graphite, with no barrier, in a third such run, and in no other. In those three its own O, and its N except on a nitride, are crowded as its other fragments are. No other solid has a surface of its own, so the model can miss the growth of an oxide that ends a real window. The cycles ended sooner only where they repeated exactly, or were very slow to integrate. Any others are marked as still changing if their deposit varied by over 5% plus 0.005 atoms a nm² in the last 30, unless they swing. A swing's mean can depend on the time steps. Bare foreign adatoms that are under 1e-20 a site name no solid, unless the face also holds islands of them, or bare carbon chains.", "crowding": "A fragment's binding weakens as in DFT's layers of it, or of one with the same two or more atoms other than H, and steeply beyond the densest, which a small cell can make too sharp for a large ligand. Any other, and NH3, is raised by the layer's spreading pressure times its van der Waals footprint, and if it's volatile by at most its binding. Any attraction in DFT's layers is left out, unless single atoms gather into islands. A gas with a calculated vapour pressure counts as volatile above 1e-4 Pa, a sharp switch that can itself start or stop the growth. Only this cycle's own layers lend their curves, so another cycle on this face may crowd the same fragment differently. A molecule that may lie on top of the layer takes almost no room, so one that evaporates slowly can pile up past a layer. A metal complex's saddle is raised as its reactants are, and any other by the mean of its two sides. There are no hydrogen bonds between unlike species, so NH3 and H2O are hindered too much. In 5678 of our rev-vdW-DF2 calculations of a fragment or a saddle in a layer of another, made after this rule was chosen, the mean rise was 0.52 eV, and 0.80 eV by this rule, whose mean error was 0.50 eV (77% of the rises' mean size). 40% of those layers were of O, CO, Cl or F, and 75% on pure metals. A full layer can jam, since a step's products need their whole size in it, which can give a false lack of growth. Growth can be very sensitive to those sizes: making one residue 7% smaller cut one cycle's a hundredfold, and giving fragments that differ only in H their own sizes, in place of one, moved some onsets by over 200 K, in several functionals alike. The model also assumes that H crowds only H, that bare metal atoms crowd only each other, that a co-reactant's own O, N, halogen, Si, B, Al or Zn species crowd only each other (but for O beside a halide or oxide precursor), and that all the rest crowd each other. In DFT's layers those groups do crowd each other. The assumption stands in for a real layer's defects and for reactions on top of it, so the groups' amounts can add up to more than a real face holds. One further run has a single group."}, "checks_against_measurements": ["This model missed our pass mark against published processes (70% of each outcome right, and temperatures within 50 K, better than guessing their median and 75% in order). So did an earlier version, whose cases guided its changes. It ran at its own doses, on flat faces, and is fitted to no case, but wasn't built blind to any. Growth counted, self-limited or not, at any temperature that the paper tried, unless one foreign solid stayed favoured. The figures are rev-vdW-DF2's. Its new cases are too few for a pass. Of 6 processes that grew the metal, it grew it in 3, but all of those are just old cases with one more dose. In 6 that grew an oxide or a nitride, it grew no metal, but nothing else either. For 7 precursors, its temperatures of decomposition were a mean 219 K from the published ones (42% of the absolute temperature; +162 K with its sign), or 120 K (23%; +40 K) if their carbon can become graphite, against 85 K for guessing their median. Many of the published ones are only upper bounds, and one is disputed. On the old cases, which are no test of the changes, it grew the metal in 19 of the 24 that did (RPBE in 4, and rev-vdW-DF2 in 2 if every adsorbate crowds every other), and wrongly in 3 of the 11 that didn't. It was off by 78 K (16%; +58 K) in 18 lowest reported temperatures of growth, against 47 K for guessing, and by 267 K (50%; +255 K) in 8 of decomposition, or 126 K (24%; +37 K) with graphite, against 86 K. Temperatures outside 50 to 650 °C count as those ends, and without graphite 9 of the 15 precursors didn't decompose below 650 °C. Most of the processes that grew the metal burn the ligands of Ru, Rh or Ir, and none confirms the model's growth from a chloride, or of a silicide or an aluminide.", "Against the tabulated enthalpies of 26 whole reactions of 12 precursors (halides, carbonyls and RuO₄), for each molecule of precursor, the mean absolute error was 1.57 eV (47% of the mean size) in rev-vdW-DF2, 1.59 (47%) in r²SCAN+rVV10, 1.94 (57%) in optB88-vdW and 1.76 (52%) in RPBE. Every one was too far uphill in every method, so the methods' spread doesn't show this error. VASP repeated three of them in all but RPBE, and was a further 0.05 to 0.36 eV uphill (2% to 13% of the error). In rev-vdW-DF2, 93 differences between them of over 0.3 eV (5.1 on average) were 15% off, and 95% had the right sign. So rev-vdW-DF2 missed our pass mark (0.5 eV and 15%). For 3 that burn two precursors' ligands, the mean absolute error was 5.53 eV (8.9% of the mean size) in rev-vdW-DF2, 4.46 (7.1%) in r²SCAN+rVV10, 5.67 (9.1%) in optB88-vdW and 4.88 (7.8%) in RPBE. So rev-vdW-DF2 missed our pass mark (the same).", "Against 15 barriers of small molecules on Ru, Rh, Ir and NiAl, derived from measurements (three are those of functionals that match molecular beams, one of them RPBE), the mean absolute error was 0.41 eV (46% of the mean size) in rev-vdW-DF2, 0.50 (55%) in r²SCAN+rVV10, 0.35 (39%) in optB88-vdW and 0.16 (18%) in RPBE. On average rev-vdW-DF2 put the 7 from the gas 0.56 eV (77%) too low, the 5 splittings on the surface 0.29 eV (31%) too low and the 3 recombinations 0.28 eV (22%) too high. In rev-vdW-DF2, 29 differences between them of over 0.2 eV (0.87 on average) were 58% off, and 86% had the right sign. So rev-vdW-DF2 missed our pass mark (0.2 eV and 25%, with differences under 50% off and 85% right in sign). RPBE met it. Trends between faces are barely tested. No measured case had a halogen, a precursor or a large ligand, or was on Mo or a silicide.", "Against 9 binding energies of H, O and small molecules on Ru, Rh and Ir, derived from measurements, the mean absolute error was 0.33 eV (29% of the mean size) in rev-vdW-DF2, 0.49 (43%) in r²SCAN+rVV10, 0.33 (29%) in optB88-vdW and 0.29 (25%) in RPBE. In rev-vdW-DF2, all of them were too strong. RPBE's error is mostly that of NH₃ and two alkanes, which it binds too weakly or not at all. In rev-vdW-DF2, 7 differences between them of over 0.2 eV (0.61 on average) were 25% off, and 100% had the right sign. So rev-vdW-DF2 missed our pass mark (0.2 eV and 25%, with differences under 50% off and 85% right in sign). Trends between faces are barely tested. No measured case had a halogen, a precursor or a large ligand, or was on Mo or a compound."], "this_network": {"fragments": 19, "steps": {"with a saddle": 22, "with no saddle on their lowest proposed path": 1, "with an estimated top": 3, "dropped, since a fragment of theirs falls apart by itself": 1, "left out for want of a value": 1}, "layers": 6, "left_out": ["NH3* + Cl* → NH2* + HCl*"]}, "how_steps_are_given": "Each functional's list is the reaction energy and the barrier (electronic, in eV), and log10 of the rate constant per second at 200, 300 and 400 °C. All are for the bare face, and count from reactants that lie apart, so crowding changes them. A rate is the constant times each reactant's coverage, and a landing's is for one site at its dose's pressure. The bonds and the prefactor are rev-vdW-DF2's, and the prefactor goes with the electronic barrier at 300 °C. The lists of fastest steps rank only scissions, chosen transfers and desorption, and not additions or most other reverse steps, which may be faster.", "cycle": {"simulation": "rev-vdW-DF2's at 225 °C", "outcome": "unlimited growth", "its last cycle's balance for each Rh atom, to two figures, without traces but with side reactions, which an endless supply of gas can make huge": "[RhCl3]2(g) + 0.066 NH3(g) → Rh(s) + 1.1 RhCl3(g) + 1.4 Cl2(g) + 0.2 HCl(g)", "doubt": "For its gases to leave at 225 °C, the model's crowding has to weaken their binding: Cl2's by at least 2.6 eV and RhCl3's by at least 3.0 eV. On a real face they may stay, or react in another way.", "route": "One closed route along that cycle's net flows, for one unit of Rh. Others run beside it, so its net reaction needn't be the balance. On balance this route takes up no NH3.", "net": {"reaction": "1/2 [RhCl3]2(g) → Rh(s) + 3/2 Cl2(g)", "electronic energy, and free energy at 200, 300 and 400 °C with each gas at 1 bar, in eV": {"rev-vdW-DF2": [0.88, 0.34, 0.24, 0.14], "r²SCAN+rVV10": [1.26, 0.71, 0.61, 0.51], "optB88-vdW": [1.01, 0.47, 0.37, 0.27], "RPBE": [1.12, 0.58, 0.48, 0.37]}, "agreement": "The functionals agree on the sign at 300 °C, where they differ by up to 0.37 eV, or 87% of its mean size.", "by_other_methods": {"about": "Enthalpy at 298 K, partly from measurement. The gases and the solid's free atoms are in each method, in Gaussians, with rev-vdW-DF2's vibrations. The atoms condense by their elements' measured enthalpies of sublimation (CRC Handbook, 2000), and a compound forms from its elements in rev-vdW-DF2. It has no spin–orbit coupling, whose lowering of a heavy atom would put deposition further downhill. No rate or simulation uses it. Against the tabulated enthalpies of 12 reductions of gaseous halides and oxides by H₂, the mean absolute error was 0.46 eV (20% of the mean size) in ωB97M-V, 0.55 (23%) in ωB97M(2) and 0.35 (15%) in CCSD(T). So ωB97M-V missed our pass mark (0.5 eV and 15%). On the 26 reactions by which the slabs' methods were checked, the mean absolute error was 0.72 eV (21% of the mean size) in ωB97M-V, 0.85 (25%) in ωB97M(2) and 0.32 (9.4%) in CCSD(T). On the 3 that burn ligands, the mean absolute error was 1.68 eV (2.7% of the mean size) in ωB97M-V, 1.68 (2.7%) in ωB97M(2) and 0.32 (2.1%) in CCSD(T) (on the 1 that gave a value). No scored case had Rh or Ir.", "enthalpy_at_25_°C_eV": {"CCSD(T)": 0.45, "ωB97M-V": 0.31, "ωB97M(2)": 0.72}}}, "doses": [{"dose": "RhCl3", "sum": "1/2 [RhCl3]2(g) → Rh(s) + 3/2 Cl2(g)", "steps": [{"step": "[RhCl3]2(g) → 2 RhCl3*", "times": "1/2", "rev-vdW-DF2": [-7.93, 0.0, 3.6, 3.5, 3.3], "r²SCAN+rVV10": [-8.68, 0.0, 3.6, 3.5, 3.4], "optB88-vdW": [-7.87, 0.0, 3.6, 3.5, 3.3], "RPBE": [-4.94, 0.0, 2.7, 0.6, -0.9]}, {"step": "RhCl3* → RhCl2* + Cl*, with no saddle by assumption", "note": "Many starts of RhCl3* fell apart as they relaxed on the learned potential PET-MAD, so the simulation lets it split and rejoin with no saddle, beside any path that has one. DFT didn't test that.", "reaction_energy_eV": {"rev-vdW-DF2": -0.32, "r²SCAN+rVV10": -0.42, "optB88-vdW": -0.25, "RPBE": -0.26}}, {"step": "RhCl2* → RhCl* + Cl*", "rev-vdW-DF2": [0.17, 0.32, 9.2, 9.8, 10.2], "r²SCAN+rVV10": [0.16, 0.32, 9.2, 9.8, 10.2], "optB88-vdW": [0.18, 0.31, 9.3, 9.9, 10.3], "RPBE": [0.17, 0.29, 9.5, 10.1, 10.5], "bonds_at_the_saddle": "Rh–Cl 3.07 Å", "log10_prefactor": 12.6}, {"step": "RhCl* → Rh* + Cl*", "rev-vdW-DF2": [-0.02, 0.23, 10.1, 10.5, 10.8], "r²SCAN+rVV10": [-0.03, 0.24, 10.0, 10.4, 10.8], "optB88-vdW": [0.03, 0.26, 9.7, 10.2, 10.6], "RPBE": [0.07, 0.32, 9.2, 9.7, 10.2], "bonds_at_the_saddle": "Rh–Cl 2.86 Å", "log10_prefactor": 12.5}, {"step": "2 Cl* → Cl2(g)", "times": "3/2", "note": "No minimum was found for Cl2*, whose pieces stand for it.", "rev-vdW-DF2": [4.38, 4.38, -30.0, -22.0, -16.4], "r²SCAN+rVV10": [5.01, 5.01, -36.7, -27.6, -21.2], "optB88-vdW": [4.31, 4.31, -29.2, -21.4, -15.9], "RPBE": [3.31, 3.31, -18.7, -12.7, -8.5], "log10_prefactor": 16.4}, {"step": "Rh* → Rh(s)", "reaction_energy_eV": {"rev-vdW-DF2": -1.55, "r²SCAN+rVV10": -1.62, "optB88-vdW": -1.47, "RPBE": -1.36}}]}]}, "competing_reactions": {"fastest_steps_of_each_reactant_and_ligand": {"RhCl3*": [{"step": "RhCl3* → RhCl2* + Cl*, with no saddle by assumption", "values": "as above"}, {"step": "RhCl3* → RhCl2* + Cl*", "rev-vdW-DF2": [-0.32, 0.36, 7.6, 8.3, 8.8], "r²SCAN+rVV10": [-0.42, 0.28, 8.5, 9.1, 9.4], "optB88-vdW": [-0.25, 0.37, 7.6, 8.2, 8.7], "RPBE": [-0.26, 0.42, 7.0, 7.8, 8.4], "bonds_at_the_saddle": "Rh–Cl 2.40 Å", "log10_prefactor": 11.5}, {"step": "RhCl3* + H* → RhCl2* + HCl*", "note": "Its top isn't a converged saddle, but is held where a learned potential's was.", "rev-vdW-DF2": [1.2, 1.29, -0.1, 2.4, 4.1], "r²SCAN+rVV10": [1.31, 1.43, -1.6, 1.1, 3.1], "optB88-vdW": [1.18, 1.23, 0.6, 2.9, 4.6], "RPBE": [1.02, 1.02, 3.2, 5.1, 6.5], "log10_prefactor": 13.7}, {"step": "RhCl3* → RhCl3(g)", "rev-vdW-DF2": [4.92, 4.92, -34.0, -25.0, -18.8], "r²SCAN+rVV10": [5.32, 5.32, -38.2, -28.5, -21.7], "optB88-vdW": [4.88, 4.88, -33.6, -24.7, -18.5], "RPBE": [3.1, 3.1, -14.5, -9.0, -5.1], "log10_prefactor": 18.2}], "NH3*": [{"step": "NH3* → NH3(g)", "rev-vdW-DF2": [1.14, 1.14, 4.3, 6.2, 7.5], "r²SCAN+rVV10": [1.26, 1.26, 3.0, 5.1, 6.5], "optB88-vdW": [1.13, 1.13, 4.4, 6.2, 7.5], "RPBE": [0.59, 0.59, 10.1, 11.0, 11.6], "log10_prefactor": 16.2}, {"step": "NH3* + NH* → 2 NH2*", "rev-vdW-DF2": [0.42, 1.15, 1.4, 3.3, 4.6], "r²SCAN+rVV10": [0.39, 1.19, 1.0, 2.9, 4.3], "optB88-vdW": [0.41, 1.15, 1.4, 3.3, 4.6], "RPBE": [0.48, 1.18, 1.1, 3.1, 4.4], "bonds_at_the_saddle": "N–H 1.21 Å, H–N 1.38 Å", "log10_prefactor": 13.4}, {"step": "NH3* + N* → NH2* + NH*", "rev-vdW-DF2": [0.05, 1.18, 1.1, 3.0, 4.3], "r²SCAN+rVV10": [0.06, 1.26, 0.1, 2.2, 3.7], "optB88-vdW": [0.04, 1.16, 1.2, 3.1, 4.4], "RPBE": [0.16, 1.21, 0.7, 2.6, 4.0], "bonds_at_the_saddle": "N–H 1.15 Å, N–H 1.61 Å", "log10_prefactor": 13.3}, {"step": "NH3* → NH2* + H*", "rev-vdW-DF2": [0.13, 1.37, -0.7, 1.6, 3.2], "r²SCAN+rVV10": [0.05, 1.38, -0.8, 1.5, 3.1], "optB88-vdW": [0.19, 1.42, -1.3, 1.1, 2.7], "RPBE": [0.29, 1.52, -2.3, 0.2, 2.0], "bonds_at_the_saddle": "N–H 1.43 Å", "log10_prefactor": 13.6}]}, "the_precursor_alone": {"about": "One dose and purge of the precursor on the clean face at 400 °C, in rev-vdW-DF2's simulation.", "gases_given_off_less_taken_up_per_nm2": {"Cl2(g)": 120, "[RhCl3]2(g)": -34, "RhCl3(g)": -18, "Cl(g)": 0.0066}, "left_on_each_nm2": {"Cl*": 7.1}, "doubt": "For its gases to leave at 400 °C, the model's crowding has to weaken their binding: Cl2's by at least 2.1 eV. On a real face they may stay, or react in another way.", "one_of_its_routes": "[RhCl3]2(g) → 2 Rh(s) + 3 Cl2(g)", "steps": [{"step": "[RhCl3]2(g) → 2 RhCl3*", "values": "as above"}, {"step": "RhCl3* → RhCl2* + Cl*, with no saddle by assumption", "times": "2", "values": "as above"}, {"step": "RhCl2* → RhCl* + Cl*", "times": "2", "values": "as above"}, {"step": "RhCl* → Rh* + Cl*", "times": "2", "values": "as above"}, {"step": "2 Cl* → Cl2(g)", "times": "3", "values": "as above"}, {"step": "Rh* → Rh(s)", "times": "2", "values": "as above"}]}, "by_thermodynamics": {"about": "Each reactant's most favourable overall reaction by itself or with the film, whatever its rate, among the calculated solids and this network's gases, by rev-vdW-DF2's free energy at 300 °C.", "RhCl3": "none", "NH3": {"reaction": "NH3(g) → 3/2 H2(g) + 1/2 N2(g)", "electronic energy, and free energy at 200, 300 and 400 °C with each gas at 1 bar, in eV": {"rev-vdW-DF2": [0.84, -0.01, -0.12, -0.24], "r²SCAN+rVV10": [0.99, 0.14, 0.03, -0.09], "optB88-vdW": [0.77, -0.08, -0.19, -0.31], "RPBE": [0.8, -0.05, -0.16, -0.28]}, "agreement": "The functionals disagree on the sign at 300 °C, where they differ by up to 0.22 eV, or 176% of its mean size."}}, "decomposition_in_the_gas": {"method": "Single points in Gaussian bases in our DFT code, on PBE0-D3(BJ) structures, for the single steps that a search with the learned potential OrbMol-v2 found likeliest. Saddles have transition-state theory's rates, and bonds that break without one a ceiling, from rejoining at every collision. The rates are for 10 Pa of the vapour in 100 Pa of N2, and are forward ones alone, so less is lost where the products rejoin. Surfaces, chains and routes of several steps aren't counted, and can be far faster. Against 5 measured rates of silanes' and aluminium alkyls' eliminations at high pressure, the rates were off by a mean factor of 18.1 in ωB97M-V, 19.8 in PBE0-D3(BJ) and 86.0 in r²SCAN-D4. As free-energy barriers, in ωB97M-V, 8 differences between them of over 0.2 eV (0.68 on average) were 29% off, and 100% had the right sign. So ωB97M-V missed our pass mark (tenfold, with differences under 50% off and 85% right in sign). No transition metal's rate was checked, nor the slowing at low pressure. These rates aren't in the simulation.", "RhCl3": {"fastest_at_400_°C": "RhCl3 → RhCl2 + Cl", "doubts": ["These are the rates of the route through single RhCl3 alone, and neither the vapour's rate nor a ceiling on it: at 300 °C it's mostly oligomers, which may decompose far faster by themselves.", "Some of these results are doubtful; see the notes after them."], "log10 of the calculated channels' forward rate per second at 200, 300 and 400 °C": {"ωB97M-V": [-12.2, -7.0, -3.5], "PBE0-D3(BJ)": [-12.3, -7.2, -3.6], "r²SCAN-D4": [-15.4, -9.7, -5.8], "ωB97M(2)": [-15.4, -9.7, -5.7], "CCSD(T)": [-13.5, -8.1, -4.4]}, "notes_on_the_results": {"doubts": ["The splitting of Rh2Cl6 isn't counted as decomposition. In ωB97M-V, under 0.1% of the formula units in 10 Pa are single RhCl3 at 100 °C, and 17.1% at 400 °C. The total lacks their reactions with each other, and the oligomers' own channels.", "The fastest channel, RhCl3 → RhCl2 + Cl, needs a change of spin, so its real rate may be lower by many powers of ten."]}}, "NH3": {"fastest_at_400_°C": "NH3 → NH2 + H", "log10 of a ceiling on the calculated channels' forward rate per second at 200, 300 and 400 °C": {"ωB97M-V": [-38.2, -29.6, -23.6], "PBE0-D3(BJ)": [-36.8, -28.6, -22.7], "r²SCAN-D4": [-36.3, -28.1, -22.3], "ωB97M(2)": [-38.4, -29.8, -23.8], "CCSD(T)": [-37.9, -29.4, -23.5]}}}}, "simulated_growth": {"about": "Simulated every 25 °C. Growth is the metal's atoms a nm² in the last cycle, and counts from 0.15. It's unlimited, as in chemical vapour deposition, if it's over 30 or if a dose of the precursor by itself still deposits over a quarter as much after 200 to 1,900 s of it, on the shared steps, which lack any traps or routes that this cycle's add. That deposit may then still be changing, by tenfold or more. What one reactant deposits otherwise is named at about that share, and etching is a net loss of the metal. Such rates assume an endless supply of gas. Self-limited growth needn't be saturated, since the cycle may clear the residues that stop a reactant by itself. A window is where growth is self-limited, the metal's share of the deposit is within 9 at.% of the film's, the precursor doesn't go on depositing with its residues, and no foreign solid is named. One is named only if it's favoured at the end of every dose (in unlimited growth, of the precursor's), among the elements and the incomplete set of compounds, nearly all binary, that were calculated. The face also has to hold over one atom a nm² of each of its foreign elements, even if only in whole ligands, so a solid may be favoured within a window too. Of several, the one that gains most for each of its atoms is named, though another may be more stable. All four functionals put every checked deposition from a halide, a carbonyl or RuO4 too far uphill, by about half of its enthalpy's mean size, so a lack of growth, or etching, may be false even where they agree.", "doubt": "Its outcome depends on steps whose tops weren't found. In rev-vdW-DF2, if it is as volatile as RhI3, RhCl3's dose is over 10,000 times its vapour pressure at 50 to 575 °C, so it would probably just condense there. The model doesn't let it, so any growth there may be false.", "rev-vdW-DF2": {"outcomes": {"50 to 200 °C": "no growth of Rh", "225 to 650 °C": "unlimited growth"}, "°C": [100, 150, 200, 250, 300, 350, 400], "Rh in a cycle": [0, 0, 0.04, 0.55, 3.5, 12, 84], "Rh from the precursor alone": [0, 0, 0.014, 0.25, 1.9, 11, 83], "at_200_°C_where_the_cycles_give_no_growth": {"left_on_each_nm2": {"N*": 7.3, "RhCl3*": 3.2, "Cl*": 0.16}, "most_limiting_step": "RhCl* → Rh* + Cl*, in the dose and purge of NH3. Its barrier on the bare face is 0.23 eV. Made ten times faster both ways, it raises the growth a few cycles later from 0.04 to 0.08, the most of 10 tried that pile up no residue. Over the last 20 of 200 more cycles the mean growth is 0.079 with that haste, and 0.039 without. It makes a bare adatom, which real growth may not need."}}, "r²SCAN+rVV10": {"outcomes": {"50 to 250 °C": "no growth of Rh", "275 to 650 °C": "unlimited growth"}, "°C": [100, 150, 200, 250, 300, 350, 400], "Rh in a cycle": [0, 0, 0, 0.039, 0.98, 2.9, 5.2], "Rh from the precursor alone": [0, 0, 0, 0.013, 0.33, 1.6, 4.5], "at_250_°C_where_the_cycles_give_no_growth": {"left_on_each_nm2": {"N*": 7.7, "RhCl3*": 3.0, "Cl*": 0.54}, "most_limiting_step": "RhCl* → Rh* + Cl*, in the dose and purge of NH3. Its barrier on the bare face is 0.24 eV. Made ten times faster both ways, it raises the growth a few cycles later from 0.039 to 0.093, the most of 10 tried that pile up no residue. Over the last 20 of 200 more cycles the mean growth is 0.093 with that haste, and 0.039 without. It makes a bare adatom, which real growth may not need."}}, "optB88-vdW": {"outcomes": {"50 to 225 °C": "no growth of Rh", "250 to 650 °C": "unlimited growth"}, "°C": [100, 150, 200, 250, 300, 350, 400], "Rh in a cycle": [0, 0, 0.023, 0.41, 3.1, 8.8, 55], "Rh from the precursor alone": [0, 0, 0.0075, 0.18, 1.3, 8.2, 54], "earlier_cycles_that_did_grow_where_the_last_doesn't,_if_ten_or_more": {"225 °C": 11}, "at_225_°C_where_the_cycles_give_no_growth": {"left_on_each_nm2": {"N*": 7.2, "RhCl3*": 3.0, "Cl*": 0.39}, "most_limiting_step": "RhCl* → Rh* + Cl*, in the dose and purge of NH3. Its barrier on the bare face is 0.26 eV. Made ten times faster both ways, it raises the growth a few cycles later from 0.12 to 0.25, the most of 9 tried that pile up no residue. Over the last 20 of 200 more cycles the mean growth is 0.25 with that haste, and 0.12 without. It makes a bare adatom, which real growth may not need."}}, "RPBE": {"outcomes": {"50 to 125 °C": "no growth of Rh", "150 to 650 °C": "unlimited growth"}, "°C": [100, 150, 200, 250, 300, 350, 400], "Rh in a cycle": [0.0098, 0.83, 2.0, 5.4, 40, 230, 960], "Rh from the precursor alone": [0.0055, 0.41, 2.0, 5.4, 40, 230, 960], "at_125_°C_where_the_cycles_give_no_growth": {"left_on_each_nm2": {"Cl*": 2.7, "RhCl3*": 1.8}, "most_limiting_step": "2 Cl* → Cl2(g), in the dose and purge of RhCl3. Its barrier on the bare face is 3.31 eV. Made ten times faster both ways, it raises the growth a few cycles later from 0.14 to 0.34, the most of 4 tried that pile up no residue. Over the last 20 of 200 more cycles the mean growth is 0.34 with that haste, and 0.14 without."}}, "rev-vdW-DF2, if every adsorbate crowds every other": {"50 to 200 °C": "no growth of Rh", "225 to 650 °C": "unlimited growth"}, "rev-vdW-DF2, if a metal atom can join or leave the film with one halogen, as at a kink": {"50 to 200 °C": "no growth of Rh", "225 to 650 °C": "unlimited growth"}}, "one_simulated_cycle": {"about": "Cycle 100 of rev-vdW-DF2's simulation at 225 °C, on each nm². Only the largest amounts are given.", "doses": [{"dose": "RhCl3", "gases_given_off_less_taken_up": {"Cl2(g)": 0.25, "[RhCl3]2(g)": -0.19, "RhCl3(g)": 0.15}, "left_after_its_purge": {"N*": 7.1, "RhCl3*": 3.1, "Cl*": 0.26}}, {"dose": "NH3", "gases_given_off_less_taken_up": {"RhCl3(g)": 0.045, "HCl(g)": 0.035, "NH3(g)": -0.012}, "left_after_its_purge": {"N*": 7.2, "RhCl3*": 3.0, "Cl*": 0.53}}]}, "simulated_window_up_to_400_°C": {"rev-vdW-DF2": "none", "r²SCAN+rVV10": "none", "optB88-vdW": "none", "RPBE": "none", "agreement": "No functional has one.", "rev-vdW-DF2, if every adsorbate crowds every other": "none", "rev-vdW-DF2, if the steps whose tops weren't found have no barrier": "225 to 275 °C", "rev-vdW-DF2, if a metal atom can join or leave the film with one halogen, as at a kink": "none"}}